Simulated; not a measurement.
{"formula": "Sc3CrC4", "space_group": "Immm", "property": "magnetic moments under pressure", "method": {"name": "r²SCAN, from cells of slightly less and more volume with the shape and atoms relaxed, at 0 K", "program": "dft", "known_error": "In our tests of r²SCAN on three strongly magnetic metals, the net moment's fall with pressure was within 12% of the measured one in two of them, but three times too small in YFe₂, and in 29 crystals whose d ln m/d ln V was 1 or more, another meta-GGA found no magnetic order in half, and typically differed by a factor of two in the rest."}, "notes": ["The remaining notes are on the crystal's structure and ground state.", "r²SCAN can give a metal moments that are too large, or that the real one lacks, and can choose the wrong order."], "structure": {"cell": {"a": 3.408, "b": 4.453, "c": 12.168}, "sites": [["Sc", "2a", 0, 0, 0], ["Sc", "4j", 0.5, 0, 0.3089], ["Cr", "2c", 0.5, 0.5, 0], ["C", "8l", 0, 0.3366, 0.3741]], "relaxed_in": "r²SCAN", "starting_structure": "a calculated one, made by putting other elements into a structure from the Materials Project or the Crystallography Open Database and relaxing it with the learned potential PET-OMat"}, "values": {"log_moment_slope_with_log_volume": 0.93, "hydrostatic_bulk_modulus_GPa": 172}, "ground_state": {"method": "r²SCAN", "program": "dft", "energy_above_hull_meV_per_atom": 0, "magnetic_order": "antiferromagnetic"}, "notes_on_the_results": {"notes": ["With 2% less and more volume (steps of 0.02 in ln V), and the shape and atoms relaxed, in the same magnetic order, the pressure changes by +3.58 and −3.29 GPa, which is a bulk modulus of 172 GPa. Each 1% of volume changes a by 0.42%, b by 0.28% and c by 0.30%.", "The integral of the spin density's size, which is 0.46 μB per atom, changes by −1.88% when squeezed and by +1.85% when stretched, so d ln m/d ln V is 0.93."]}, "run_times": {"this_property": ["r²SCAN relaxation in a fixed cell, 7 runs (16 atoms, 576 k-points, spin-polarised): from 38 s (1 step) to 93 s (5 steps) on 16 vCPUs (AMD EPYC), summing to 7.1 min."]}}